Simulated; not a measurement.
{"formula": "Zn2Fe2OTe3", "space_group": "P-4m2", "property": "refractive index and optical absorption", "method": {"name": "r²SCAN by independent particles, moved to HSE06's gap, without excitons, local fields, phonons or spin–orbit coupling", "program": "dft", "known_error": "We have no test on magnets, and in our tests on 54 other crystals with direct gaps over 1.2 eV, it missed the refractive index measured below the gap by 3% on average."}, "notes": ["Spin–orbit coupling, which is left out, may change the gap and this spectrum.", "HSE06 can hold up moments and open a false gap in a compound that is really a metal, as many with one d electron or a mixed valence are.", "The onsets share the error of HSE06's gap. In our tests on 44 magnetic insulators of 3d metals, HSE06 missed the measured gap, mostly an edge of absorption, by 0.7 eV on average, and was usually too wide.", "The remaining notes are on the crystal's structure and ground state.", "r²SCAN can choose the wrong magnetic order, or give one to a crystal that really has none."], "caution": "Some of these results are doubtful; see the notes after them.", "values": {"refractive_index_at_long_wavelengths": 2.9, "electronic_permittivity": 8.43, "refractive_index_at_589_nm": 3.45, "refractive_index_at_589_nm_by_polarisation": {"across c": 3.35, "along c": 3.66}, "birefringence_at_long_wavelengths": 0.054, "birefringence_at_589_nm": 0.355, "abbe_number": null, "onset_of_direct_absorption_at_1_per_μm_eV": 1.61, "onset_above_band_gap_eV": 0.24, "onset_of_direct_absorption_at_10_per_μm_eV": 2.18, "direct_absorption_at_589_nm_per_μm": 8.4, "efficiency_of_an_ideal_solar_cell_0.5_μm_thick_by_direct_absorption_percent": 24.4}, "structure": {"cell": {"a": 3.979, "c": 11.568}, "sites": [["Zn", "2g", 0, 0.5, 0.064], ["Fe", "2g", 0, 0.5, 0.6454], ["O", "1a", 0, 0, 0], ["Te", "1d", 0, 0, 0.5], ["Te", "2f", 0.5, 0.5, 0.21]], "relaxed_in": "r²SCAN", "starting_structure": "a calculated one, made by putting other elements into a structure from the Materials Project or the Crystallography Open Database and relaxing it with the learned potential PET-OMat"}, "ground_state": {"method": "r²SCAN", "program": "dft", "energy_above_hull_meV_per_atom": 330, "magnetic_order": "antiferromagnetic"}, "notes_on_the_results": {"notes": ["Every transition is moved up by 1.11 eV, which makes the least direct gap 1.61 eV, as in HSE06. The band gap in HSE06 is 1.37 eV, and without phonons nothing is absorbed between the two.", "The transition across r²SCAN's least direct gap is weak: its Kane energy 2|p|²/m is 0.01 eV, as a mean over polarisations (0.01 across c and 0.02 along c). No transition at that point up to 3.0 eV higher has a mean Kane energy of 1 eV.", "Up to 9 eV, the mean ε₂, smoothed, has peaks of 9.6 at 3.6 eV and 8.0 at 7.3 eV.", "Light of 589 nm lies above the direct gap, so the index there is the real part of a complex one, which we haven't tested and which can change fast with the wavelength. The mean index doesn't rise from 656 nm to 486, where it is 3.34 and 3.24, so it has no Abbe number.", "Sunlight (AM1.5G) offers 34.2 mA/cm² above the band gap of 1.37 eV, of which a film 500 nm thick on a mirror, with no reflection at its front, absorbs 25.0 by direct transitions. With only the radiative loss of a perfect absorber with that gap, a film's efficiency would be 24.4%. That is as uncertain as the absorption near the edge.", "The shift exceeds the gap that it corrects, so the strength of the absorption near the edge is uncertain. Where that absorption is strong, the index is uncertain too, even at long wavelengths. In a magnet one shift for all transitions is crude, and those within an ion's own shell, which colour many such crystals, are missing. If p, d or f levels of Te form a band edge, spin–orbit coupling mixes them, which can brighten a weak or forbidden transition, though not one that parity forbids.", "The order of its spins splits polarisations that the given structure makes alike, so the spread of the onsets is unsure, and the birefringence may owe something to that order.", "The remaining notes are on the crystal's structure and ground state.", "Without a U, the gap in r²SCAN of a compound with moments on an open d shell can be several times too narrow."]}, "run_times": {"this_property": ["HSE06 single point with band energies (16 atoms, 18 k-points, bands at 9 k-points, spin-polarised): 2.5 min on 16 vCPUs (AMD EPYC).", "r²SCAN single point with independent-particle optics, 2 runs (16 atoms, 100 k-points, spin-polarised): 11 min (1 k-point for the optics, 44 empty bands) and 38 min (89 empty bands) on 16 vCPUs (AMD EPYC).", "Together these used 14 vCPU-hours."]}}